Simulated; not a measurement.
{"formula": "AgSCl5", "space_group": "Imma", "property": "Bader charges", "method": {"name": "r²SCAN+rVV10, with Bader's analysis of the density", "program": "our DFT code", "known_error": "In our tests on over 100 crystals, our DFT code's and VASP's mean charges of an element differed by 0.01 e in the median, and by about 0.3 e at most, in perchlorates, where our DFT code's match a calculation with all the electrons."}, "notes": ["Sites are numbered by element in the order of the structure's list, and are given only where an element's atoms differ by 0.05 e or more.", "A Bader charge is not an oxidation state: in a salt it's usually smaller, and in an alloy it also counts how the atoms share the space.", "Our own script averages the atoms' charges, and gives any maximum of the density on a bond between two like atoms of a non-metal or metalloid to those atoms.", "The remaining notes are on the crystal's structure and ground state.", "r²SCAN+rVV10 puts Cu's and Ag's filled d levels too high, so such a compound's gap is typically 1 to 2 eV too narrow, and can close."], "values": {"mean_charges_e": {"Ag": 0.67, "S": 0.81, "Cl": -0.3}, "charges_of_unlike_sites_e": {"Cl1": -0.52, "Cl2": -0.4, "Cl3": -0.08}, "mean_basin_volumes_Å3": {"Ag": 18.8, "S": 18.4, "Cl": 29.1}}, "structure": {"cell": {"a": 6.949, "b": 8.384, "c": 13.168}, "sites": [["Ag", "4c", 0.25, 0.25, 0.25], ["S", "4e", 0, 0.25, 0.6472], ["Cl", "4e", 0, 0.25, 0.1093], ["Cl", "8h", 0, 0.0296, 0.3371], ["Cl", "8i", 0.2279, 0.25, 0.552]], "relaxed_in": "r²SCAN+rVV10", "starting_structure": "a calculated one from the Alexandria database"}, "ground_state": {"method": "r²SCAN+rVV10", "program": "our DFT code", "energy_above_hull_meV_per_atom": 89, "magnetic_order": "none"}, "notes_on_the_results": {"notes": ["The basins leave out 5% of the cell, where the density is under 0.001 electrons per bohr³.", "The remaining notes are on the crystal's structure and ground state.", "Another structure of this formula, one built by analogy with a form of AuSCl₅, in space group P2_1/c, lies 23 meV per atom below the crystal."]}, "run_times": {"this_property": ["Our DFT code, r²SCAN+rVV10 single point with Bader charges (14 atoms, 120 k-points): 24 s on 16 vCPUs (Intel Xeon)."]}}